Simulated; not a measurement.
{"formula": "GaPuO3", "space_group": "Pnma", "property": "orbital make-up of the electronic states", "method": {"name": "r²SCAN+U (U = 1 eV on Pu), with Löwdin's projections of the states", "program": "dft", "known_error": "We haven't tested it with a U on an f shell, and without a U another choice of orbitals often changes a share by 10 to 60% of itself, and typically moves a centre by 0.1 eV, or by 0.3 for an early metal's d and 0.7 for a metal's p."}, "notes": ["The DFT code projects the states on free atoms' orbitals, made orthogonal by Löwdin's method, and our own script averages over energy, so counts and shares are approximate.", "A shell's centre is the mean energy of the middle 80% of its filled states, over all its element's atoms, and its marks are the means around their 10% and 90% points. Its count includes its share of the bonds, so a formally empty shell has one too.", "What a shell has below the lowest energy that is counted, as in the 2s bands of N, O and F, is left out, so its count can be short.", "Energies are from the valence-band top, and states are counted down to −12 eV, or −17 for Ga 4s. A shell may have gaps between its marks, so its centre is a mean and needn't be a level. Weight in a distant band can pull a mark far out, and the centre too.", "The U lowers the filled states of the shell that it acts on and raises the empty ones, so these figures depend on its size.", "In reality the 5f states of Pu are much changed by spin–orbit coupling and by correlation, which are left out, so their figures are only a rough guide.", "The shares of the highest filled and the lowest empty state are means over any states that are degenerate with them. Those within 0.3 eV can differ, since a flatter band nearby can outweigh that state.", "The rest of the states lies in shells that aren't named, such as most elements' outer s, or in no orbital, as between the atoms. Most metals' empty p shells aren't projected on, so their neighbours' counts and shares take in part of that weight.", "The d shell of Pu is wide enough to take in part of the neighbours' states, so its weight in the filled states can be too high.", "The remaining notes are on the crystal's structure and ground state.", "r²SCAN+U can choose the wrong magnetic order, or give one to a crystal that really has none."], "caution": "The crystal's structure or ground state is in some doubt; see the notes after the results.", "values": {"filled_shells": {"Ga 4s": {"electrons_per_atom": 0.4, "centre_eV": -8.16, "lower_mark_eV": -9.8, "upper_mark_eV": -4.9}, "Ga 4p": {"electrons_per_atom": 0.7, "centre_eV": -6.07, "lower_mark_eV": -7.9, "upper_mark_eV": -4.1}, "Pu 6d": {"electrons_per_atom": 1.1, "centre_eV": -5.05, "lower_mark_eV": -7.5, "upper_mark_eV": -3.3}, "Pu 5f": {"electrons_per_atom": 5.2, "centre_eV": -1.06, "lower_mark_eV": -2.8, "upper_mark_eV": -0.3}, "O 2p": {"electrons_per_atom": 4.9, "centre_eV": -4.45, "lower_mark_eV": -7.1, "upper_mark_eV": -3.0}}, "shares_within_0.3_eV_of_the_valence_band_top_percent": {"Pu 5f": 90, "O 2p": 7, "Pu 6d": 2, "the rest": 1}, "shares_within_0.3_eV_of_the_conduction_band_bottom_percent": {"Pu 5f": 92, "O 2p": 3, "Pu 6d": 3, "the rest": 2}, "shares_of_the_highest_filled_state_percent": {"Pu 5f": 86, "O 2p": 11, "Pu 6d": 2, "the rest": 1}, "shares_of_the_lowest_empty_state_percent": {"Pu 5f": 96, "Pu 6d": 2, "the rest": 2}, "other_spins_edge_below_the_valence_band_top_eV": 2.71, "other_spins_edge_above_the_conduction_band_bottom_eV": 0.53, "top_and_bottom_have_opposite_spins": false}, "structure": {"cell": {"a": 5.487, "b": 7.69, "c": 5.469}, "sites": [["Ga", "4a", 0, 0, 0], ["Pu", "4c", 0.032, 0.25, 0.4957], ["O", "4c", 0.4858, 0.25, 0.5714], ["O", "8d", 0.2058, 0.5359, 0.7068]], "relaxed_in": "r²SCAN+U (U = 1 eV on Pu)", "starting_structure": "a calculated one from the Open Quantum Materials Database"}, "ground_state": {"method": "r²SCAN+U", "program": "dft", "energy_above_hull_meV_per_atom": 38, "magnetic_order": "ferromagnetic", "kind_of_order_is_decided_in_this_method": false}, "notes_on_the_results": {"notes": ["The remaining notes are on the crystal's structure and ground state.", "The ground state's moments on plutonium are the spins alone, without the orbital moments that spin–orbit coupling brings. The real moments on plutonium, and their order, may be quite different, or they may vanish.", "The magnetic order is undecided, since the lowest states are too close to rank with confidence.", "The gap depends on the order: in r²SCAN+U and on the same k-points, another state, with opposed spins and no net moment, has a gap that is 0.26 eV wider.", "The electrons with a U may settle in several states, and this is the lowest that a search found in this cell."]}, "run_times": {"this_property": ["r²SCAN+U single point with density of states (20 atoms, 100 k-points, 800-point k-mesh for the density of states, spin-polarised): 2.4 min on 16 vCPUs (Intel Xeon)."]}}